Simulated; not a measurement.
{"formula": "Re3B", "space_group": "Cmcm", "property": "the elastic constants, and the bulk, shear and Young's moduli", "method": {"name": "small strains, starting from the crystal as relaxed in RPBE", "program": "our DFT code", "run_in": "RPBE", "as_run": ["Our DFT code strained the relaxed crystal, in RPBE."], "by_quantity": ["elastic constant C₁₁, elastic constant C₁₂, elastic constant C₁₃, elastic constant C₃₃, elastic constant C₄₄, elastic constant C₆₆: RPBE; from a calculation that gave no moduli"], "in_general": "The cell is strained slightly along each independent direction, its atoms are relaxed, and the elastic constants are read from the stresses, in the ground state's own method and magnetic order. The moduli are Hill's means for a dense polycrystal at 0 K. They say how a perfect crystal gives at first, and nothing of when it yields or breaks. Our DFT code, VASP or ABINIT gives the forces and stresses, and our own scripts fit the constants to them. Outside our DFT code they also relax the atoms, and they correct VASP's stress for its cutoff.", "caveats": ["This is the usual orthorhombic Re₃B. A monoclinic form has been made under high pressure, of which we have no coordinates."]}, "notes": ["Our DFT code strained the relaxed crystal, in RPBE."], "caution": "Some of these results are doubtful; see the notes after them.", "values": {"bulk_modulus_in_GPa": null, "shear_modulus_in_GPa": null, "Young's_modulus_in_GPa": null}, "structure": {"cell": {"a": 2.916, "b": 9.43, "c": 7.362}, "sites": [["Re", "4c", 0, 0.076, 0.25], ["Re", "8f", 0, 0.3669, 0.0653], ["B", "4c", 0, 0.7547, 0.25]], "relaxed_in": "RPBE", "starting_structure": "a measured one from the Crystallography Open Database"}, "notes_on_the_results": {"notes": ["Elastic constants in GPa (atoms relaxed under strains of about 2%, x along a and y in the plane of a and b): C₁₁ = 568, C₁₂ = 254, C₁₃ = 250, C₂₂ = 565, C₂₃ = 267, C₃₃ = 526, C₄₄ = −46.2, C₅₅ = 237, C₆₆ = 225.", "The crystal is mechanically unstable, and has no moduli: the strain ε₄ lowers its energy.", "A strain moves atoms by up to 0.10 Å, so a constant may depend on the strain's size."], "on_the_method": {"caveats": ["The crystal is mechanically unstable, and has no moduli: the strain ε₄ lowers its energy."]}}, "run_times": {"this_calculation": ["Our DFT code, RPBE relaxation in a fixed cell for the elastic constants, 7 runs (8 atoms, 4,761 k-points): from 16 s (3 steps) to 4.6 min (7 steps) on 16 vCPUs, summing to 15 min.", "Our DFT code, RPBE single point for the elastic constants (8 atoms, 4,761 k-points): 8 s on 16 vCPUs (AMD EPYC).", "Together these used 4.0 vCPU-hours."]}}